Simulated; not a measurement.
{"material": "amorphous Be₀.₉Si₀.₁O₁.₁ on monolayer WS₂", "family": "amorphous insulators on monolayer channels", "design": {"channel": "WS2", "host": "Be", "guest": "Si", "share": 0.1, "nitrogen": 0}, "what": "one periodic stack of amorphous Be₀.₉Si₀.₁O₁.₁ and monolayer WS₂, with two interfaces", "formula": "Be68W12H8O88S24Si8", "method": "A stack is periodic, with one perfect trigonal prismatic sheet of 12 formula units between the two faces of a film of the insulator. The film was melted and quenched alone by the learned potential PET-MAD, with every mass set to 25 u, and four hydrogens on each face, which extra anions balance (two H₂O in an oxide). Restraints kept it within 21 Å, the anions apart, and each hydrogen on an anion near its face. That potential, with D3's dispersion, laid the sheet on the film and set the stack's height. Then r²SCAN+rVV10 relaxed its atoms for up to about eight steps at Γ, and r²SCAN at one other k-point lined up the sheet and the film's middle by the potentials at their atoms. The insulator's edges are medians over 6 cells of the glass alone, which PET-MAD quenched and r²SCAN relaxed. They are from PBE0 with 1/ε∞ of exact exchange, in one snapshot of PET-MAD's zero-point and 300 K vibrations. The sheet is cut from the 2H crystal, as r²SCAN+rVV10 relaxes that. Its edges are the free sheet's in HSE06, each moved as spin–orbit coupling moves r²SCAN's. The code is our DFT code, but for the crystal, the spin–orbit shifts and the glass's ε∞, which are VASP's.", "check_against_measurements": {"summary": "This method failed its check, against 20 barriers for holes by photoemission on MoS₂ and WS₂ of one or more layers. A change of insulator was 1.31 eV off (root mean square), where 0.5 was allowed and predicting no change gives 1.28. The values were 1.0 eV off, and the worst, one each of TiO₂ and ZnO, 2.5 eV. Three changes of channel on silica were 0.95 eV off, against 0.57. Six conduction edges by internal photoemission were from 0.4 eV too low to 1.4 eV too high. These figures are from before hydrogen was tethered to the anions in the melt. The channel's gap, which the barrier for electrons subtracts, is unchecked, as are the density, the permittivity and the bonds.", "properties": {}}, "caveats": ["The barriers rest on the dipoles of the film's faces, which the potential and the assumed amount of hydrogen set, and the standard errors leave that out. The potential feels no long-range field, and nothing keeps a film unpolarised. So a stack's barriers are for the film's middle, between faces whose own can differ by 2 eV. An insulator that is grown on a sheet may meet it quite differently, and its screening of the sheet's gap isn't included.", "A stack has a gap if r²SCAN gives it over 0.3 eV at its one k-point. The others are averaged in, and the mean is unsound if they are the majority.", "By our own rule, a cell is partly crystallised if its cations' strongest Bragg peak is over half a perfect crystal's. Glassy ones have 0.15 to 0.4 of it, and some lie between.", "The hybrid's gaps of these glasses can miss those of real films by about 2 eV either way. Silica's is 9.9 eV against a measured 8.9 (Afanas'ev and Stesmans, 2000).", "The quick quench leaves defects in some films, such as molecules of water, or silicon with under four anions."], "this_stack": {"electron_barrier_ev": 3.293, "hole_barrier_ev": 3.1, "r2scan_gap_at_one_k_point_ev": 2.475}, "mean_of_all_stacks": {"electron_barrier_ev": 3.267, "hole_barrier_ev": 3.126, "percent_with_a_gap": 100.0}, "partly_crystallised": false, "strongest_bragg_peak_of_the_cations": 0.15, "closest_pair_across_without_hydrogen": {"atoms": "S–O", "angstrom": 2.96}, "hydrogens_on_no_anion": 0, "oxygens_with_two_or_more_hydrogens": 0, "silicons_with_under_four_anions": 0, "quench_ps": 14.7, "structure_from_learned_potential": {"lattice_angstrom": [[10.97, 0.0, 0.0], [-5.485, 9.5, 0.0], [0.0, 0.0, 25.147]], "sites_fractional": [["W", 0.1743, 0.66, 0.0592], ["S", 0.841, 0.3269, 0.998], ["S", 0.8409, 0.327, 0.1224], ["W", 0.3418, 0.9936, 0.059], ["S", 0.0068, 0.6604, 0.9977], ["S", 0.0091, 0.661, 0.122], ["W", 0.1733, 0.1592, 0.0602], ["S", 0.8413, 0.827, 0.9982], ["S", 0.8408, 0.8263, 0.122], ["W", 0.3397, 0.4928, 0.0599], ["S", 0.0072, 0.1598, 0.9981], ["S", 0.0083, 0.1607, 0.1226], ["W", 0.5076, 0.8272, 0.0595], ["S", 0.174, 0.4926, 0.9974], ["S", 0.1743, 0.4949, 0.1214], ["W", 0.5085, 0.3266, 0.0597], ["S", 0.1733, 0.9929, 0.9978], ["S", 0.1772, 0.9941, 0.1212], ["W", 0.6751, 0.6597, 0.0598], ["S", 0.3394, 0.3251, 0.999], ["S", 0.3419, 0.3268, 0.1216], ["W", 0.841, 0.9937, 0.0604], ["S", 0.5077, 0.6589, 0.9979], ["S", 0.5079, 0.6599, 0.1209], ["W", 0.6744, 0.1601, 0.06], ["S", 0.3413, 0.8267, 0.997], ["S", 0.3406, 0.827, 0.1213], ["W", 0.8411, 0.4935, 0.0602], ["S", 0.5086, 0.1607, 0.9973], ["S", 0.5069, 0.1598, 0.1218], ["W", 0.008, 0.8269, 0.0602], ["S", 0.6747, 0.4935, 0.9979], ["S", 0.674, 0.4935, 0.1221], ["W", 0.0075, 0.3268, 0.0601], ["S", 0.675, 0.9937, 0.9979], ["S", 0.6735, 0.9932, 0.1223], ["Be", 0.7145, 0.4687, 0.4882], ["O", 0.4052, 0.7245, 0.7097], ["O", 0.7409, 0.9247, 0.7238], ["Si", 0.2832, 0.5377, 0.2575], ["Be", 0.0444, 0.5408, 0.3564], ["Be", 0.4016, 0.5272, 0.4423], ["O", 0.7862, 0.8298, 0.5276], ["O", 0.7099, 0.2182, 0.5589], ["O", 0.9333, 0.3575, 0.6009], ["Be", 0.9502, 0.857, 0.37], ["Be", 0.3992, 0.1911, 0.5879], ["Be", 0.5507, 0.5632, 0.5237], ["Be", 0.2591, 0.3137, 0.775], ["O", 0.9635, 0.0092, 0.3672], ["Be", 0.3543, 0.5813, 0.737], ["O", 0.6338, 0.6423, 0.7174], ["O", 0.3442, 0.1183, 0.4245], ["O", 0.5554, 0.3711, 0.7037], ["O", 0.2585, 0.5929, 0.7807], ["Be", 0.8666, 0.3075, 0.7373], ["Be", 0.5597, 0.7751, 0.2978], ["Be", 0.492, 0.981, 0.7567], ["O", 0.2104, 0.5135, 0.5795], ["O", 0.534, 0.0026, 0.6983], ["Be", 0.4339, 0.1091, 0.3814], ["O", 0.4459, 0.344, 0.6077], ["O", 0.1267, 0.366, 0.6688], ["O", 0.3316, 0.2444, 0.8115], ["Be", 0.9313, 0.7028, 0.7366], ["O", 0.5278, 0.0543, 0.4743], ["O", 0.4446, 0.6665, 0.2414], ["Be", 0.446, 0.2742, 0.6619], ["O", 0.6173, 0.0161, 0.7962], ["O", 0.3978, 0.507, 0.505], ["Be", 0.9426, 0.2685, 0.3164], ["O", 0.7218, 0.9769, 0.4702], ["Be", 0.6708, 0.1267, 0.6755], ["Be", 0.0637, 0.1184, 0.3242], ["Be", 0.1722, 0.701, 0.2878], ["O", 0.2002, 0.1084, 0.2998], ["O", 0.0315, 0.4649, 0.4574], ["O", 0.8794, 0.6183, 0.2447], ["Be", 0.0227, 0.2156, 0.5061], ["Be", 0.8122, 0.0659, 0.2902], ["O", 0.8806, 0.6996, 0.5967], ["O", 0.9812, 0.1692, 0.2859], ["O", 0.3689, 0.9683, 0.3504], ["Be", 0.2899, 0.2433, 0.3317], ["Be", 0.2039, 0.6272, 0.5486], ["O", 0.0901, 0.5905, 0.656], ["O", 0.0848, 0.0321, 0.4568], ["Be", 0.1644, 0.752, 0.6272], ["O", 0.9365, 0.5791, 0.3449], ["O", 0.122, 0.7082, 0.5625], ["O", 0.5906, 0.4672, 0.7995], ["O", 0.2268, 0.9244, 0.4916], ["Be", 0.0401, 0.1187, 0.4137], ["Si", 0.0816, 0.9299, 0.5034], ["O", 0.4215, 0.1361, 0.5387], ["O", 0.1315, 0.1904, 0.7373], ["Be", 0.7512, 0.7904, 0.7301], ["Be", 0.1176, 0.4617, 0.7843], ["Be", 0.2165, 0.7918, 0.5114], ["Be", 0.2997, 0.9639, 0.6454], ["Be", 0.7661, 0.9635, 0.6634], ["Be", 0.4352, 0.8507, 0.6742], ["O", 0.0469, 0.9201, 0.2255], ["Be", 0.582, 0.1879, 0.5217], ["O", 0.8755, 0.1803, 0.7615], ["O", 0.3384, 0.8829, 0.7726], ["O", 0.9627, 0.7627, 0.4973], ["Be", 0.2674, 0.4241, 0.5437], ["Be", 0.4668, 0.5156, 0.3387], ["O", 0.905, 0.1137, 0.5486], ["O", 0.5903, 0.2451, 0.3704], ["Si", 0.765, 0.7533, 0.5853], ["Be", 0.5752, 0.3692, 0.3446], ["O", 0.6157, 0.3122, 0.4819], ["Be", 0.8044, 0.3759, 0.5757], ["O", 0.3757, 0.1224, 0.6456], ["Be", 0.9163, 0.4886, 0.4761], ["O", 0.4518, 0.7782, 0.3361], ["O", 0.7225, 0.4381, 0.621], ["Be", 0.8041, 0.7269, 0.4733], ["Be", 0.3844, 0.0742, 0.4811], ["O", 0.308, 0.5122, 0.321], ["O", 0.7016, 0.519, 0.3471], ["Be", 0.5948, 0.4628, 0.6047], ["O", 0.0296, 0.3863, 0.3594], ["Be", 0.1864, 0.8567, 0.7721], ["Be", 0.3171, 0.7383, 0.7569], ["O", 0.1278, 0.3328, 0.8079], ["Be", 0.6622, 0.6329, 0.3771], ["O", 0.2624, 0.6885, 0.4934], ["Be", 0.9556, 0.6646, 0.5475], ["O", 0.0758, 0.7187, 0.7472], ["Be", 0.9937, 0.929, 0.7896], ["Be", 0.1892, 0.5666, 0.4541], ["Be", 0.8362, 0.6004, 0.307], ["Be", 0.7997, 0.9761, 0.5181], ["O", 0.4408, 0.3613, 0.3247], ["Be", 0.2049, 0.8522, 0.3488], ["Si", 0.5457, 0.49, 0.7405], ["O", 0.4758, 0.424, 0.8912], ["Be", 0.4727, 0.9166, 0.3539], ["Be", 0.1886, 0.0078, 0.4175], ["O", 0.1555, 0.2707, 0.5411], ["Be", 0.1879, 0.4013, 0.3688], ["Be", 0.0205, 0.5763, 0.7157], ["Be", 0.6918, 0.1761, 0.3583], ["O", 0.2732, 0.534, 0.4134], ["Be", 0.1127, 0.2226, 0.678], ["O", 0.855, 0.5659, 0.6999], ["O", 0.3076, 0.0668, 0.884], ["O", 0.1051, 0.878, 0.3832], ["O", 0.1511, 0.8299, 0.2832], ["Be", 0.818, 0.18, 0.587], ["O", 0.8864, 0.778, 0.3085], ["O", 0.5089, 0.5498, 0.4007], ["O", 0.6106, 0.605, 0.5843], ["O", 0.6103, 0.6698, 0.3183], ["O", 0.887, 0.8048, 0.7554], ["Si", 0.0867, 0.4511, 0.6281], ["O", 0.136, 0.8795, 0.6454], ["O", 0.8108, 0.4834, 0.435], ["O", 0.5577, 0.2424, 0.8513], ["Be", 0.7448, 0.0267, 0.7642], ["O", 0.0772, 0.1103, 0.6371], ["O", 0.8161, 0.7272, 0.4076], ["Be", 0.9557, 0.3172, 0.4241], ["Si", 0.0163, 0.1791, 0.7825], ["O", 0.1448, 0.957, 0.7977], ["Si", 0.4896, 0.3425, 0.84], ["O", 0.7823, 0.1881, 0.3105], ["O", 0.777, 0.2309, 0.4239], ["O", 0.6125, 0.0169, 0.3808], ["O", 0.9918, 0.4475, 0.7519], ["O", 0.174, 0.593, 0.2514], ["O", 0.6755, 0.5837, 0.4912], ["Be", 0.7162, 0.3989, 0.687], ["Be", 0.7567, 0.7949, 0.3003], ["Be", 0.6877, 0.3178, 0.4288], ["Be", 0.1659, 0.9795, 0.2691], ["Be", 0.0881, 0.9774, 0.6233], ["O", 0.3321, 0.8444, 0.6328], ["Be", 0.0588, 0.133, 0.5764], ["Be", 0.8342, 0.5832, 0.3889], ["O", 0.7606, 0.0886, 0.6398], ["O", 0.9572, 0.036, 0.8145], ["O", 0.0765, 0.9927, 0.5603], ["O", 0.7166, 0.9059, 0.2822], ["O", 0.193, 0.6779, 0.3501], ["Be", 0.9835, 0.7796, 0.2604], ["Be", 0.8413, 0.5858, 0.6399], ["O", 0.862, 0.502, 0.5309], ["O", 0.7409, 0.2764, 0.7023], ["Si", 0.6581, 0.0601, 0.4429], ["Be", 0.3208, 0.6472, 0.3587], ["O", 0.1774, 0.2539, 0.3677], ["O", 0.3783, 0.4506, 0.7429], ["O", 0.2389, 0.3934, 0.2258], ["Be", 0.251, 0.0819, 0.8309], ["O", 0.781, 0.8531, 0.6327], ["O", 0.0044, 0.2181, 0.4465], ["H", 0.4784, 0.6727, 0.2052], ["H", 0.9039, 0.5597, 0.2245], ["H", 0.1535, 0.3097, 0.2378], ["H", 0.9982, 0.9696, 0.2168], ["H", 0.4047, 0.368, 0.9171], ["H", 0.6329, 0.0816, 0.8243], ["H", 0.2649, 0.9744, 0.8991], ["H", 0.4855, 0.1618, 0.872]]}, "structure_after_r2scan": {"lattice_angstrom": [[10.97, 0.0, 0.0], [-5.485, 9.5, 0.0], [0.0, 0.0, 25.147]], "sites_fractional": [["W", 0.1481, 0.584, 0.0561], ["S", 0.8144, 0.2503, 0.9941], ["S", 0.815, 0.2503, 0.1192], ["W", 0.3155, 0.9171, 0.056], ["S", 0.9807, 0.5834, 0.9941], ["S", 0.9821, 0.5837, 0.119], ["W", 0.1476, 0.0827, 0.0569], ["S", 0.8144, 0.7501, 0.9944], ["S", 0.8152, 0.7507, 0.1195], ["W", 0.314, 0.417, 0.0573], ["S", 0.9812, 0.0829, 0.9943], ["S", 0.9814, 0.0841, 0.1192], ["W", 0.4816, 0.7509, 0.0569], ["S", 0.1483, 0.4168, 0.9939], ["S", 0.146, 0.4172, 0.1183], ["W", 0.4817, 0.2505, 0.0569], ["S", 0.1473, 0.9163, 0.9942], ["S", 0.1499, 0.9162, 0.1184], ["W", 0.6486, 0.5837, 0.057], ["S", 0.3136, 0.2499, 0.9955], ["S", 0.3141, 0.2497, 0.1195], ["W", 0.8146, 0.9168, 0.0569], ["S", 0.4816, 0.5842, 0.995], ["S", 0.4818, 0.584, 0.1193], ["W", 0.6483, 0.0838, 0.0569], ["S", 0.3157, 0.7504, 0.9938], ["S", 0.3142, 0.7505, 0.1188], ["W", 0.8146, 0.4167, 0.0568], ["S", 0.4828, 0.0848, 0.9942], ["S", 0.4811, 0.0833, 0.1191], ["W", 0.9813, 0.7501, 0.0568], ["S", 0.6485, 0.4173, 0.9946], ["S", 0.6483, 0.4168, 0.1195], ["W", 0.981, 0.2502, 0.0563], ["S", 0.6483, 0.9171, 0.9944], ["S", 0.6482, 0.9172, 0.1194], ["Be", 0.7205, 0.4841, 0.4895], ["O", 0.4063, 0.7375, 0.7113], ["O", 0.7463, 0.9395, 0.7254], ["Si", 0.2993, 0.5627, 0.2562], ["Be", 0.0544, 0.5625, 0.3563], ["Be", 0.4087, 0.5439, 0.4418], ["O", 0.7899, 0.8448, 0.5286], ["O", 0.7148, 0.2317, 0.5599], ["O", 0.939, 0.3716, 0.6019], ["Be", 0.9581, 0.8756, 0.3698], ["Be", 0.4049, 0.2048, 0.5889], ["Be", 0.5558, 0.5792, 0.524], ["Be", 0.2599, 0.3257, 0.7763], ["O", 0.97, 0.0286, 0.3681], ["Be", 0.3563, 0.5949, 0.7389], ["O", 0.6338, 0.6564, 0.7208], ["O", 0.3485, 0.1351, 0.4262], ["O", 0.5574, 0.3863, 0.7045], ["O", 0.261, 0.6064, 0.783], ["Be", 0.869, 0.3212, 0.7386], ["Be", 0.5708, 0.7978, 0.297], ["Be", 0.4947, 0.9944, 0.7585], ["O", 0.2163, 0.5291, 0.5805], ["O", 0.538, 0.0162, 0.7], ["Be", 0.4396, 0.1299, 0.3825], ["O", 0.4493, 0.3583, 0.6077], ["O", 0.1332, 0.3817, 0.6699], ["O", 0.3307, 0.2537, 0.8121], ["Be", 0.9334, 0.7153, 0.7383], ["O", 0.5344, 0.0695, 0.4741], ["O", 0.4603, 0.692, 0.2394], ["Be", 0.4473, 0.2894, 0.6625], ["O", 0.6192, 0.0276, 0.7981], ["O", 0.403, 0.5229, 0.505], ["Be", 0.9517, 0.2902, 0.316], ["O", 0.7322, 0.9947, 0.469], ["Be", 0.6738, 0.1403, 0.6766], ["Be", 0.0762, 0.1445, 0.3264], ["Be", 0.1851, 0.7238, 0.2863], ["O", 0.2089, 0.1281, 0.299], ["O", 0.0404, 0.4827, 0.4581], ["O", 0.8897, 0.6381, 0.2451], ["Be", 0.0281, 0.2334, 0.5073], ["Be", 0.8215, 0.0877, 0.2907], ["O", 0.8846, 0.7133, 0.5975], ["O", 0.989, 0.1887, 0.2867], ["O", 0.3772, 0.9904, 0.3507], ["Be", 0.3007, 0.2682, 0.3276], ["Be", 0.2107, 0.6435, 0.5497], ["O", 0.0935, 0.6046, 0.6568], ["O", 0.0833, 0.0423, 0.4584], ["Be", 0.1683, 0.767, 0.6286], ["O", 0.9458, 0.6004, 0.3461], ["O", 0.1271, 0.7231, 0.5637], ["O", 0.589, 0.4767, 0.8017], ["O", 0.2311, 0.9399, 0.493], ["Be", 0.0215, 0.1151, 0.4194], ["Si", 0.0849, 0.9424, 0.505], ["O", 0.4276, 0.1492, 0.5397], ["O", 0.1312, 0.2026, 0.7386], ["Be", 0.7536, 0.8038, 0.7326], ["Be", 0.1196, 0.475, 0.7861], ["Be", 0.2238, 0.8089, 0.5132], ["Be", 0.3033, 0.9784, 0.6468], ["Be", 0.7712, 0.9775, 0.6649], ["Be", 0.4384, 0.8645, 0.6757], ["O", 0.0509, 0.9421, 0.2253], ["Be", 0.5881, 0.2023, 0.5224], ["O", 0.877, 0.1938, 0.763], ["O", 0.3404, 0.8967, 0.7737], ["O", 0.9666, 0.7755, 0.4984], ["Be", 0.2744, 0.4397, 0.5447], ["Be", 0.4759, 0.5359, 0.3378], ["O", 0.9097, 0.1286, 0.5492], ["O", 0.5969, 0.2649, 0.3714], ["Si", 0.7699, 0.7683, 0.5864], ["Be", 0.5844, 0.3893, 0.3439], ["O", 0.6219, 0.3277, 0.483], ["Be", 0.8095, 0.3893, 0.5765], ["O", 0.3799, 0.1371, 0.6469], ["Be", 0.9232, 0.5041, 0.4767], ["O", 0.4606, 0.8016, 0.3338], ["O", 0.7254, 0.4518, 0.6219], ["Be", 0.8092, 0.7405, 0.4735], ["Be", 0.3889, 0.0889, 0.4819], ["O", 0.3207, 0.5378, 0.3199], ["O", 0.7105, 0.5387, 0.3472], ["Be", 0.5985, 0.4773, 0.6054], ["O", 0.0384, 0.4076, 0.3593], ["Be", 0.1878, 0.8691, 0.7735], ["Be", 0.319, 0.7515, 0.7586], ["O", 0.1291, 0.3453, 0.8095], ["Be", 0.67, 0.6521, 0.3772], ["O", 0.27, 0.7064, 0.4947], ["Be", 0.9601, 0.6784, 0.5485], ["O", 0.078, 0.731, 0.7485], ["Be", 0.9944, 0.9413, 0.7915], ["Be", 0.1987, 0.5856, 0.4546], ["Be", 0.8466, 0.6213, 0.3075], ["Be", 0.8044, 0.991, 0.5186], ["O", 0.4533, 0.3838, 0.3217], ["Be", 0.2135, 0.875, 0.348], ["Si", 0.5463, 0.5026, 0.7426], ["O", 0.4709, 0.4199, 0.8943], ["Be", 0.4811, 0.9389, 0.353], ["Be", 0.193, 0.0277, 0.4177], ["O", 0.1604, 0.2863, 0.5422], ["Be", 0.1978, 0.4239, 0.3672], ["Be", 0.0241, 0.5896, 0.7167], ["Be", 0.6997, 0.1964, 0.3586], ["O", 0.2828, 0.5559, 0.4129], ["Be", 0.1152, 0.2368, 0.6794], ["O", 0.8569, 0.5797, 0.7009], ["O", 0.3072, 0.0772, 0.8852], ["O", 0.1129, 0.8983, 0.383], ["O", 0.1609, 0.8515, 0.282], ["Be", 0.8227, 0.1935, 0.5883], ["O", 0.8954, 0.7986, 0.3088], ["O", 0.5163, 0.5677, 0.4], ["O", 0.615, 0.6199, 0.5849], ["O", 0.6203, 0.6918, 0.3181], ["O", 0.8886, 0.8167, 0.7575], ["Si", 0.0924, 0.466, 0.6291], ["O", 0.1391, 0.8939, 0.6471], ["O", 0.8176, 0.5004, 0.4359], ["O", 0.5562, 0.2465, 0.8492], ["Be", 0.747, 0.0399, 0.7661], ["O", 0.08, 0.1249, 0.6383], ["O", 0.8231, 0.746, 0.4082], ["Be", 0.9646, 0.3359, 0.424], ["Si", 0.017, 0.1917, 0.7842], ["O", 0.1449, 0.9682, 0.7992], ["Si", 0.4886, 0.3483, 0.8407], ["O", 0.7908, 0.2102, 0.3108], ["O", 0.7844, 0.2492, 0.4245], ["O", 0.6208, 0.0364, 0.3805], ["O", 0.9951, 0.4609, 0.7528], ["O", 0.1894, 0.6169, 0.2497], ["O", 0.6803, 0.598, 0.4916], ["Be", 0.7182, 0.4126, 0.6882], ["Be", 0.7665, 0.8169, 0.3005], ["Be", 0.6934, 0.335, 0.4297], ["Be", 0.1737, 0.0007, 0.2675], ["Be", 0.0908, 0.9916, 0.6248], ["O", 0.3361, 0.8593, 0.6339], ["Be", 0.0634, 0.1481, 0.5774], ["Be", 0.8407, 0.5997, 0.3895], ["O", 0.7653, 0.1026, 0.6412], ["O", 0.9593, 0.0492, 0.8165], ["O", 0.0802, 0.0065, 0.5616], ["O", 0.7274, 0.9281, 0.282], ["O", 0.2026, 0.6993, 0.3488], ["Be", 0.9917, 0.801, 0.26], ["Be", 0.8451, 0.5992, 0.6408], ["O", 0.8672, 0.5157, 0.5317], ["O", 0.7433, 0.2902, 0.7034], ["Si", 0.6659, 0.0775, 0.4427], ["Be", 0.331, 0.6698, 0.3572], ["O", 0.1926, 0.2826, 0.3629], ["O", 0.3787, 0.4628, 0.7446], ["O", 0.264, 0.4206, 0.2247], ["Be", 0.25, 0.0924, 0.8322], ["O", 0.7863, 0.8668, 0.6343], ["O", 0.0095, 0.2336, 0.4473], ["H", 0.5041, 0.6763, 0.2088], ["H", 0.9178, 0.5804, 0.226], ["H", 0.1777, 0.3359, 0.2348], ["H", 0.0007, 0.9925, 0.2213], ["H", 0.3953, 0.3558, 0.9173], ["H", 0.6339, 0.0936, 0.8261], ["H", 0.2628, 0.9837, 0.8996], ["H", 0.4836, 0.1644, 0.8692]]}, "definitions": "The barrier for holes is the channel's valence edge less the insulator's, and that for electrons is the insulator's conduction edge less the channel's. By our own rule, the glass's valence edge passes over one filled level for every 20 anions, which in oxides usually puts it 0.2 to 0.7 eV under the highest, and with nitrogen can put it further. Its conduction edge passes over up to as many empty levels that are spread over fewer than ten atoms.", "run_times": ["r²SCAN and HSE06 on the channel in our DFT code, 2 runs (3 to 12 atoms): 22 to 28 s each on 16 vCPUs (AMD EPYC, Intel Xeon).", "melt, quench and vibrations of the glass with PET-MAD, 6 runs (145 atoms): 2,583 to 5,007 s each on 4 vCPUs (AMD EPYC).", "r²SCAN relaxation of the glass in our DFT code, 6 runs (145 atoms): 66 to 202 s each on 16 vCPUs (AMD EPYC).", "levels of the glass in our DFT code, once with HSE06 and twice with dielectric-dependent PBE0, 6 runs (145 atoms): 202 to 421 s each on 16 vCPUs (AMD EPYC, Intel Xeon).", "melt and quench of the film with PET-MAD, 16 runs (172 atoms): 2,074 to 4,682 s each on 4 vCPUs (AMD EPYC).", "relaxation of the sheet on the film with PET-MAD and D3, 16 runs (208 atoms): 339 to 946 s each on 4 vCPUs (AMD EPYC).", "r²SCAN+rVV10 relaxation of the stack in our DFT code, 16 runs (208 atoms): 47 to 109 s each on 16 vCPUs (AMD EPYC, Intel Xeon)."]}